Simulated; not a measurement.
{"what": "The passage of one Ag atom through monolayer 1H-WSe₂ with a vacancy of one W and three of its Se neighbours (cut from the upper face).", "series": ["Metals through monolayer 1H-WSe₂ with a vacancy of one W and three of its Se neighbours (cut from the upper face) (the metal changes)", "Ag through openings in monolayer 1H-WSe₂ (the opening changes)"], "method": "Plane-wave PAW DFT in our DFT code, with a smooth cutoff about 450 eV, Gaussian smearing of 0.01 eV, a dipole correction and a search for lower electronic states at each minimum and top. Structures, and every value that names no other method, are from r²SCAN+rVV10 on Γ alone, at its own lattice constant. The values of HSE06+rVV10, rev-vdW-DF2, RPBE are single points at those structures, and not their own minima or saddles. HSE06's rVV10 has our DFT code's own fitted damping. RPBE has no dispersion. Each value under energies includes the change that r²SCAN+rVV10 gave on a Γ-centred 3×3 k-mesh. The periodic cell is neutral, with one guest, and the sheet free-standing, with no substrate, metal film or field. Energies are static, with no zero-point or thermal terms, and with collinear spin and no spin–orbit coupling.", "search": "The learned potential PET-MAD-S 1.6 proposed the structures: it dropped the atom on up to ten spots of each face (or of one, where they're alike) and put it at 16 random places in the sheet, all within 2.5 Å of the defect's middle, and relaxed 15 ways through, of which 1 had its minima relaxed in DFT. The minima and tops given here were then relaxed in r²SCAN+rVV10, with every atom free and the cell fixed, the tops by a climbing elastic band. The atom was also dropped into the widest channel, and straight over the potential's best landing, in r²SCAN+rVV10 itself. The path is the lowest over all those hops, which may be joined through copies by symmetry. Hops that looked far lower than the highest weren't climbed. No path was tried on which the atom stays behind in place of one of the sheet's, so a lower route may exist. The landings and the path were chosen on the coarser k-mesh. In choosing the deepest minimum, one more within 0.15 eV of the lowest was also compared on the finer one.", "lab_check": "The barriers are unchecked, as we found no measured one for a metal's passage through a known opening. Against related measurements, mostly on supported sheets or bulk crystals, r²SCAN+rVV10 missed two of our marks. Taking a top under the free atom's energy plus 0.3 eV as passable, it gave 4 of 5 reported outcomes (3 of them inferred with DFT's help), but not the only one that was blocked, Au at bilayer silica. For K on graphene it gave a binding 46% (0.46 eV) stronger, and a height just over 7% lower, than those on graphite, against marks of 25% and 7%. It met our marks on 6 bond lengths in graphene's holes (1.2% off on average; 4 are EXAFS fits of N-doped carbon powders) and on adatoms' sites and magnetism (5 of 6 right, but not Co's site).", "known_errors": "The search can miss a lower path or minimum. A second one, with other random starts and twice the effort, moved 5 of 58 random cases' barriers by over 0.1 eV: one down by 0.4 eV (53%), and four up by 8 to 14%. Another learned potential led DFT to a barrier over 0.1 eV lower in 2 of 27 (by 4 to 5%), and to such a deeper minimum in 1 of 28 (by 7% of its binding). Cells about twice as large moved 10 barriers by 0.05 eV on average (1.5% of their mean, but 45% of the smallest), and their binding energies by up to 7%, though the cases that depend most on the k-mesh weren't among them. In 4 cases VASP, on the same structures, differed by up to 0.02 eV in the barrier (at most 8%) and up to 0.13 eV in the binding energy (29% of that one).", "definitions": "A minimum counts if the guest has pulled none of the sheet's atoms from its place and lies within 3.3 Å of the defect's axis, or else only where no other was found. A landing is the lowest such one that an atom dropped from that side relaxed into, which can lie within the sheet, or at which the proposed paths stopped at over 2.2 Å from the middle on that side, if the way from there has the same top. A barrier is the path's top over that landing, so it leaves out the energy to get away again afterwards. The binding energy is the free atom's and the empty sheet's, less that of the deepest minimum that counts, which needn't lie on the path. A height is over the sheet's middle plane, as that lies about the atom. The solid metal is fcc Ag.", "empty_sheet": {"cell": "W26Se51", "unstrained_lattice_constant_A": 3.299, "faces_are_alike": false, "widest_straight_channel_radius_to_the_nuclei_A": 1.76, "cell_moment_muB": {"r²SCAN+rVV10": 0.0, "HSE06+rVV10": 0.0, "rev-vdW-DF2": 0.0, "RPBE": 0.0}, "highest_filled_and_lowest_empty_level_from_the_upper_vacuum_eV": {"r²SCAN+rVV10": [-5.17, -4.31], "HSE06+rVV10": [-5.39, -4.2]}, "about": "This is the lowest form that was found from starts near the plain cut. One whose atoms have hopped to other sites could be lower.", "largest_move_as_the_opening_relaxed_A": 2.64, "rebuilt": "Its lowest form that was found, which is used here, has moved one Se from a height of -1.7 to 0.9 Å."}, "free_atom_moment_muB": {"r²SCAN+rVV10": 1.0, "HSE06+rVV10": 1.0, "rev-vdW-DF2": 1.0, "RPBE": 1.0}, "outcome": "In r²SCAN+rVV10 the opening holds the atom 2.0 eV more tightly than the perfect sheet does, so getting away costs more than passing.", "energies": {"barrier_from_above_eV": {"r²SCAN+rVV10": 0.24, "HSE06+rVV10": 0.3, "rev-vdW-DF2": 0.25, "RPBE": 0.26}, "barrier_from_below_eV": {"r²SCAN+rVV10": 0.15, "HSE06+rVV10": 0.17, "rev-vdW-DF2": 0.16, "RPBE": 0.18}, "binding_energy_eV": {"r²SCAN+rVV10": 2.7, "HSE06+rVV10": 2.63, "rev-vdW-DF2": 2.37, "RPBE": 1.6}, "top_over_the_free_atom_eV": {"r²SCAN+rVV10": -2.46, "HSE06+rVV10": -2.33, "rev-vdW-DF2": -2.12, "RPBE": -1.34}, "deepest_minimum_over_the_solid_metal_eV": {"r²SCAN+rVV10": 0.46}, "top_over_the_solid_metal_eV": {"r²SCAN+rVV10": 0.71}, "deepest_minimum_over_an_adatom_on_the_perfect_sheet_eV": {"r²SCAN+rVV10": -1.99, "HSE06+rVV10": -2.02, "rev-vdW-DF2": -1.78, "RPBE": -1.53}, "top_over_an_adatom_on_the_perfect_sheet_eV": {"r²SCAN+rVV10": -1.75, "HSE06+rVV10": -1.72, "rev-vdW-DF2": -1.53, "RPBE": -1.27}}, "agreement": {"barrier_from_above": "The 4 functionals span 0.06 eV (25% of r²SCAN+rVV10's value), and agree on the sign.", "binding_energy": "The 4 functionals span 1.10 eV (41% of r²SCAN+rVV10's value), and agree on the sign.", "top_over_the_free_atom": "The 4 functionals span 1.12 eV (46% of r²SCAN+rVV10's value), and agree on the sign."}, "rates": {"about": "log₁₀ of the passages a second of an atom at the upper landing, by Arrhenius's law with an assumed, and not calculated, attempt frequency of 10¹³ per second. It leaves out getting away on the far side, and the atom's leaving by easier ways.", "at_100_C": {"r²SCAN+rVV10": 9.8, "HSE06+rVV10": 8.9, "rev-vdW-DF2": 9.6, "RPBE": 9.5, "spread_in_decades": 0.8}, "at_400_C": {"r²SCAN+rVV10": 11.2, "HSE06+rVV10": 10.8, "rev-vdW-DF2": 11.1, "RPBE": 11.1, "spread_in_decades": 0.4}}, "landing_from_above": {"height_A": 1.61, "nearest_neighbours_A": {"Se": [2.67], "W": [2.73, 2.79]}, "guest_hirshfeld_moment_muB": 0.01, "guest_bader_charge_e": 0.1, "largest_move_of_a_sheet_atom_A": 0.41, "cell_moment_muB": {"r²SCAN+rVV10": 1.0, "HSE06+rVV10": 1.0, "rev-vdW-DF2": 1.0, "RPBE": 1.0}, "highest_filled_and_lowest_empty_level_from_the_upper_vacuum_eV": {"r²SCAN+rVV10": [-4.88, -4.52], "HSE06+rVV10": [-5.14, -4.41]}}, "landing_from_below": {"height_A": -2.1, "nearest_neighbours_A": {"W": [2.77, 2.78], "Se": [2.79, 2.8]}, "guest_hirshfeld_moment_muB": 0.02, "guest_bader_charge_e": 0.12, "largest_move_of_a_sheet_atom_A": 0.48, "cell_moment_muB": {"r²SCAN+rVV10": 1.0, "HSE06+rVV10": 1.0, "rev-vdW-DF2": 1.0, "RPBE": 1.0}, "highest_filled_and_lowest_empty_level_from_the_upper_vacuum_eV": {"r²SCAN+rVV10": [-4.99, -4.69], "HSE06+rVV10": [-5.23, -4.57]}}, "top_of_the_path": {"height_A": -1.44, "nearest_neighbours_A": {"Se": [2.61, 2.61, 2.75], "W": [2.76, 2.76]}, "guest_hirshfeld_moment_muB": 0.04, "guest_bader_charge_e": 0.1, "largest_move_of_a_sheet_atom_A": 0.64, "cell_moment_muB": {"r²SCAN+rVV10": 1.0, "HSE06+rVV10": 1.0, "rev-vdW-DF2": 1.0, "RPBE": 1.0}, "highest_filled_and_lowest_empty_level_from_the_upper_vacuum_eV": {"r²SCAN+rVV10": [-5.03, -4.7], "HSE06+rVV10": [-5.26, -4.57]}, "energy_of_bending_the_sheet_alone_eV": 0.74}, "path": {"about": "From above to below, in r²SCAN+rVV10, without the finer mesh. Energies count from the landing from above, and the images' include the smearing's entropy.", "steps": [{"minimum_eV": 0.0, "height_A": 1.61, "nearest_neighbours_A": {"Se": [2.67], "W": [2.73, 2.79]}}, {"hop": "climbed", "top_eV": 0.15, "images_height_A": [1.61, 1.38, 1.06, 0.77, 0.5, 0.26, 0.01, -0.15, -0.33], "images_eV": [0.0, 0.04, 0.12, 0.15, 0.13, 0.1, 0.04, 0.01, -0.01], "images_cell_moment_muB": [1.0, 1.0, 1.0, 1.0, 1.0, 1.0, 1.0, 1.0, 1.0]}, {"minimum_eV": -0.01, "height_A": -0.33, "nearest_neighbours_A": {"Se": [2.48, 2.54, 2.54], "W": [3.08, 3.09]}}, {"hop": "climbed", "top_eV": 0.23, "images_height_A": [-0.33, -0.57, -0.86, -1.18, -1.44, -1.85, -2.1], "images_eV": [-0.01, 0.02, 0.11, 0.2, 0.23, 0.15, 0.09], "images_cell_moment_muB": [1.0, 1.0, 1.0, 1.0, 1.0, 1.0, 1.0]}, {"minimum_eV": 0.09, "height_A": -2.1, "nearest_neighbours_A": {"W": [2.77, 2.78], "Se": [2.79, 2.8]}}], "crosses_this_far_from_the_axis_A": 0.4}, "structures": {"about": "Cartesian positions in Å, from r²SCAN+rVV10, of the guest and of 24 of the sheet's atoms about its way.", "cell": [[14.846, 8.572, 0.0], [-14.846, 8.572, 0.0], [0.0, 0.0, 17.0]], "empty": ["W 4.91 -2.83 0.01", "W 3.30 0.01 -0.01", "Se 4.90 -0.91 1.67", "Se 4.91 -0.97 -1.68", "Se -3.05 1.76 1.53", "Se -3.29 1.90 -1.81", "Se 1.18 -0.68 0.91", "W -1.62 2.91 -0.21", "Se 0.07 1.68 -1.38", "W 1.68 2.93 -0.11", "Se 3.20 1.92 1.63", "Se 3.30 1.84 -1.72", "Se 1.62 4.75 1.62", "Se 1.69 4.78 -1.76", "W -1.69 -2.92 -0.11", "Se -0.06 -3.73 1.63", "Se 0.05 -3.77 -1.72", "W 1.64 -2.86 -0.01", "Se 3.24 -3.79 1.67", "Se 3.29 -3.77 -1.68", "Se -3.30 -3.78 1.62", "Se -3.30 -3.86 -1.76", "W -3.34 -0.05 -0.21", "Se -1.42 -0.90 -1.38"], "landing_from_above": ["Ag -1.36 -0.66 1.57", "W 4.93 -2.84 0.02", "W 3.30 -0.01 0.03", "Se 4.92 -0.92 1.69", "Se 4.90 -0.97 -1.66", "Se -3.07 1.77 1.54", "Se -3.27 1.90 -1.79", "Se 1.27 -0.75 1.16", "W -1.58 2.92 -0.17", "Se 0.05 1.53 -1.22", "W 1.66 2.91 -0.08", "Se 3.21 1.93 1.65", "Se 3.27 1.82 -1.70", "Se 1.61 4.76 1.63", "Se 1.68 4.75 -1.74", "W -1.73 -2.84 -0.14", "Se -0.07 -3.70 1.60", "Se 0.08 -3.71 -1.69", "W 1.73 -2.84 0.03", "Se 3.28 -3.81 1.69", "Se 3.32 -3.76 -1.68", "Se -3.31 -3.76 1.59", "Se -3.32 -3.85 -1.77", "W -3.35 -0.07 -0.21", "Se -1.63 -0.98 -1.73"], "landing_from_below": ["Ag 1.31 -0.76 -1.82", "W 4.93 -2.85 0.01", "W 3.28 -0.03 0.00", "Se 4.91 -0.93 1.67", "Se 4.92 -0.98 -1.67", "Se -3.04 1.75 1.51", "Se -3.29 1.90 -1.82", "Se 1.35 -0.78 1.35", "W -1.61 2.90 -0.22", "Se 0.09 1.72 -1.48", "W 1.64 2.96 -0.14", "Se 3.17 1.92 1.61", "Se 3.28 1.84 -1.71", "Se 1.61 4.76 1.62", "Se 1.69 4.81 -1.77", "W -1.75 -2.89 -0.15", "Se -0.09 -3.70 1.60", "Se 0.05 -3.76 -1.71", "W 1.67 -2.82 0.00", "Se 3.26 -3.79 1.67", "Se 3.31 -3.77 -1.68", "Se -3.32 -3.77 1.61", "Se -3.32 -3.87 -1.78", "W -3.32 -0.06 -0.22", "Se -1.46 -0.95 -1.52"], "top_of_the_path": ["Ag 0.91 -0.53 -1.21", "W 4.93 -2.85 0.05", "W 3.33 -0.08 0.06", "Se 4.95 -0.94 1.74", "Se 4.92 -1.00 -1.65", "Se -3.00 1.73 1.47", "Se -3.29 1.90 -1.81", "Se 1.44 -0.83 1.48", "W -1.57 2.94 -0.24", "Se 0.05 1.87 -1.76", "W 1.57 2.96 -0.19", "Se 3.12 1.94 1.58", "Se 3.28 1.79 -1.67", "Se 1.58 4.73 1.59", "Se 1.69 4.83 -1.79", "W -1.78 -2.84 -0.19", "Se -0.12 -3.67 1.58", "Se 0.08 -3.74 -1.67", "W 1.73 -2.84 0.06", "Se 3.29 -3.82 1.74", "Se 3.32 -3.76 -1.65", "Se -3.31 -3.73 1.59", "Se -3.34 -3.88 -1.79", "W -3.33 -0.11 -0.24", "Se -1.60 -0.98 -1.76"]}, "run_times": ["relaxation with r²SCAN+rVV10 in our DFT code (3 atoms): 8 s on 8 vCPUs (AMD EPYC).", "starting structures, relaxed by the learned potential PET-MAD-S 1.6 (77 atoms): 71 s on 4 vCPUs (AMD EPYC).", "r²SCAN+rVV10 relaxations in our DFT code, with searches for lower electronic states, 33 runs (77 to 78 atoms): 154 to 800 s each on 16 vCPUs (AMD EPYC).", "a search for resting places and paths, by the learned potential PET-MAD-S 1.6 (78 atoms): 1,085 s on 8 vCPUs (AMD EPYC).", "r²SCAN+rVV10 climbing elastic band in our DFT code, with a search for lower electronic states at its top, 2 runs (78 atoms): 1,615 to 1,729 s each on 16 vCPUs (AMD EPYC).", "single points in our DFT code, with searches for lower electronic states, by r²SCAN+rVV10, rev-vdW-DF2, RPBE, 6 runs (1 to 78 atoms): 30 to 1,658 s each on 16 vCPUs (AMD EPYC, AMD EPYC 9755).", "HSE06+rVV10 single point in our DFT code, started from r²SCAN+rVV10's, with searches for lower electronic states, 4 runs (77 to 78 atoms): 62 to 151 s each on one H200.", "single points in our DFT code, with searches for lower electronic states, by r²SCAN+rVV10 (77 atoms): 1,218 s on 16 vCPUs (Intel Xeon).", "HSE06+rVV10 single point in our DFT code, started from r²SCAN+rVV10's, with searches for lower electronic states (1 atoms): 14 s on one H100.", "r²SCAN+rVV10 relaxation of the solid metal in our DFT code (1 atoms): 7 s on 8 vCPUs (AMD EPYC)."]}